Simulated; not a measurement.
{"formula": "C10H6F3LiN6", "space_group": "P-1", "property": "Bader charges", "method": {"name": "r²SCAN+rVV10, with Bader's analysis of the density", "program": "our DFT code", "known_error": "In our tests on over 100 crystals, our DFT code's and VASP's mean charges of an element differed by 0.01 e in the median, and by about 0.3 e at most, in perchlorates, where our DFT code's match a calculation with all the electrons."}, "notes": ["Sites are numbered by element in the order of the structure's list, and are given only where an element's atoms differ by 0.05 e or more.", "A Bader charge is not an oxidation state: in a salt it's usually smaller, and in an alloy it also counts how the atoms share the space.", "Our own script averages the atoms' charges, and gives any maximum of the density on a bond between two like atoms of a non-metal or metalloid to those atoms.", "The remaining notes are on the crystal's structure and ground state.", "In a crystal of molecules, the gap in r²SCAN+rVV10 was typically 35 to 45% narrower than by G₀W₀ in our tests."], "structure": {"cell": {"a": 8.336, "b": 8.564, "c": 10.082, "alpha": 99.86, "beta": 100.43, "gamma": 114.91}, "sites": [["Li", "2i", 0.2334, 0.4598, 0.256], ["C", "2i", 0.1422, 0.8826, 0.4746], ["C", "2i", 0.1643, 0.6044, 0.7501], ["C", "2i", 0.1582, 0.0604, 0.8575], ["C", "2i", 0.1985, 0.2073, 0.9741], ["C", "2i", 0.2931, 0.8315, 0.1439], ["C", "2i", 0.3178, 0.0096, 0.5643], ["C", "2i", 0.3365, 0.6004, 0.7574], ["C", "2i", 0.3591, 0.2719, 0.4692], ["C", "2i", 0.4133, 0.1896, 0.5644], ["C", "2i", 0.4354, 0.8599, 0.2718], ["N", "2i", -0.0039, 0.788, 0.3992], ["N", "2i", 0.0263, 0.6064, 0.7455], ["N", "2i", 0.2309, 0.3244, 0.068], ["N", "2i", 0.3112, 0.3357, 0.3886], ["N", "2i", 0.4169, 0.9797, 0.6696], ["N", "2i", 0.4276, 0.727, 0.3286], ["H", "2i", 0.036, 0.9412, 0.8556], ["H", "2i", 0.1315, 0.0959, 0.7597], ["H", "2i", 0.2736, 0.0301, 0.8668], ["H", "2i", 0.331, 0.5303, 0.6544], ["H", "2i", 0.3587, 0.5291, 0.833], ["H", "2i", 0.4489, 0.7367, 0.7883], ["F", "2i", 0.1511, 0.6671, 0.1035], ["F", "2i", 0.2267, 0.9504, 0.1632], ["F", "2i", 0.3665, 0.8562, 0.0348]], "relaxed_in": "r²SCAN+rVV10", "starting_structure": "a measured one from the Crystallography Open Database"}, "values": {"mean_charges_e": {"Li": 0.9, "C": 0.83, "N": -1.31, "H": 0.11, "F": -0.68}, "charges_of_unlike_sites_e": {"C1": 0.94, "C2": 1.01, "C3": 0.06, "C4": 0.97, "C5": 1.86, "C6": 0.64, "C7": 0.09, "C8": 0.96, "C9": 0.63, "C10": 1.12, "N1": -1.26, "N2": -1.4, "N3": -1.39, "N4": -1.34, "N5": -1.19, "N6": -1.26}, "mean_basin_volumes_Å3": {"Li": 3.2, "C": 8.8, "N": 20.4, "H": 6.3, "F": 15.3}}, "ground_state": {"method": "r²SCAN+rVV10", "program": "our DFT code", "energy_above_hull_meV_per_atom": 373, "magnetic_order": "none"}, "notes_on_the_results": {"notes": ["The basins leave out 4% of the cell, where the density is under 0.001 electrons per bohr³.", "The remaining notes are on the crystal's structure and ground state.", "Its volume ends 7% smaller than in the measured structure from which it began. The calculation leaves out thermal and zero-point expansion."]}, "run_times": {"this_property": ["Our DFT code, r²SCAN+rVV10 single point with Bader charges (52 atoms, 75 k-points): 39 s on 16 vCPUs (AMD EPYC)."]}}